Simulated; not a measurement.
{"formula": "Cu2SiSe2S", "space_group": "Cmc2_1", "property": "infrared spectrum", "method": {"name": "r²SCAN, from the harmonic vibrations at Γ and the Born charges", "program": "dft", "known_error": "In our tests of r²SCAN on 200 measured infrared and Raman lines of 41 crystals, half of the frequencies were within 1.6% and nine in ten within 7%, soft ones worst, but no intensity was compared with a measurement."}, "notes": ["By symmetry, the optical modes are 8A2, seen in Raman spectra alone; and 9A1 + 7B1 + 9B2, seen in both Raman and infrared spectra.", "Only a few kinds of bond are examined in naming a mode's motion, so it may also stretch others.", "The lines are at their harmonic, transverse frequencies. Stability away from Γ wasn't calculated. Intensities are areas, averaged over directions and for a mole of the formula as it's written. A relative one has the largest as 100, and is null where symmetry forbids the line. Brackets give the direction of the field that is absorbed. Only the main shares of the kinetic energy are given.", "The remaining notes are on the crystal's structure and ground state.", "r²SCAN puts Cu's and Ag's filled d levels too high, so such a compound's gap is typically 0.6 to 1.1 eV too narrow, and can close."], "caution": "The crystal's structure or ground state is in some doubt; see the notes after the results.", "values": {"infrared_active_lines": 25, "strongest_line_cm-1": 369, "its_intensity_km_per_mol": 570, "total_intensity_km_per_mol": 1586, "highest_polar_longitudinal_frequency_cm-1": 464, "lines": [{"frequency_cm-1": 58, "symmetry": "A2", "relative_intensity": null, "raman_active": true, "kinetic_energy": "Cu 60%, Se 33%"}, {"frequency_cm-1": 59, "symmetry": "A1 (∥ c)", "relative_intensity": 0, "raman_active": true, "kinetic_energy": "Cu 57%, Se 38%"}, {"frequency_cm-1": 75, "symmetry": "B1 (∥ a)", "relative_intensity": 0, "raman_active": true, "kinetic_energy": "Cu 64%, Se 36%"}, {"frequency_cm-1": 81, "symmetry": "A2", "relative_intensity": null, "raman_active": true, "kinetic_energy": "Cu 66%, Se 28%"}, {"frequency_cm-1": 82, "symmetry": "B2 (∥ b)", "relative_intensity": 0, "raman_active": true, "kinetic_energy": "Cu 75%"}, {"frequency_cm-1": 87, "symmetry": "A1 (∥ c)", "relative_intensity": 0, "raman_active": true, "kinetic_energy": "Cu 74%"}, {"frequency_cm-1": 101, "symmetry": "A2", "relative_intensity": null, "raman_active": true, "kinetic_energy": "Cu 52%, Se 40%"}, {"frequency_cm-1": 107, "symmetry": "B2 (∥ b)", "relative_intensity": 0, "raman_active": true, "kinetic_energy": "Cu 60%, Se 30%"}, {"frequency_cm-1": 109, "symmetry": "B1 (∥ a)", "relative_intensity": 0, "raman_active": true, "kinetic_energy": "Cu 66%, Se 26%"}, {"frequency_cm-1": 134, "symmetry": "B1 (∥ a)", "relative_intensity": 4, "raman_active": true, "kinetic_energy": "Cu 73%, Se 21%"}, {"frequency_cm-1": 139, "symmetry": "A2", "relative_intensity": null, "raman_active": true, "kinetic_energy": "Cu 51%, Se 43%"}, {"frequency_cm-1": 156, "symmetry": "B2 (∥ b)", "relative_intensity": 0, "raman_active": true, "kinetic_energy": "Cu 66%, Se 21%"}, {"frequency_cm-1": 157, "symmetry": "A1 (∥ c)", "relative_intensity": 0, "raman_active": true, "kinetic_energy": "Si 35%, Cu 32%, S 28%"}, {"frequency_cm-1": 170, "symmetry": "A1 (∥ c)", "relative_intensity": 0, "raman_active": true, "kinetic_energy": "Cu 51%, Se 40%"}, {"frequency_cm-1": 172, "symmetry": "B1 (∥ a)", "relative_intensity": 1, "raman_active": true, "kinetic_energy": "Se 85%"}, {"frequency_cm-1": 177, "symmetry": "A2", "relative_intensity": null, "raman_active": true, "kinetic_energy": "Se 75%, Cu 20%"}, {"frequency_cm-1": 191, "symmetry": "B2 (∥ b)", "relative_intensity": 4, "raman_active": true, "kinetic_energy": "Se 69%, Cu 27%"}, {"frequency_cm-1": 196, "symmetry": "A2", "relative_intensity": null, "raman_active": true, "kinetic_energy": "Se 61%, Cu 36%"}, {"frequency_cm-1": 201, "symmetry": "A1 (∥ c)", "relative_intensity": 8, "raman_active": true, "kinetic_energy": "Se 67%, Cu 25%"}, {"frequency_cm-1": 204, "symmetry": "A1 (∥ c)", "relative_intensity": 3, "raman_active": true, "kinetic_energy": "Se 63%, Cu 20%"}, {"frequency_cm-1": 205, "symmetry": "B1 (∥ a)", "relative_intensity": 0, "raman_active": true, "kinetic_energy": "Se 63%, Cu 37%"}, {"frequency_cm-1": 208, "symmetry": "B2 (∥ b)", "relative_intensity": 0, "raman_active": true, "kinetic_energy": "Se 73%, Cu 27%"}, {"frequency_cm-1": 243, "symmetry": "B2 (∥ b)", "relative_intensity": 0, "raman_active": true, "kinetic_energy": "S 47%, Si 28%, Se 17%"}, {"frequency_cm-1": 266, "symmetry": "A2", "relative_intensity": null, "raman_active": true, "kinetic_energy": "S 81%, Cu 16%"}, {"frequency_cm-1": 268, "symmetry": "B1 (∥ a)", "relative_intensity": 3, "raman_active": true, "kinetic_energy": "S 80%"}, {"frequency_cm-1": 283, "symmetry": "A1 (∥ c)", "relative_intensity": 0, "raman_active": true, "kinetic_energy": "S 70%, Se 18%"}, {"frequency_cm-1": 291, "symmetry": "B2 (∥ b)", "relative_intensity": 0, "raman_active": true, "kinetic_energy": "S 70%, Se 20%"}, {"frequency_cm-1": 369, "symmetry": "B2 (∥ b)", "relative_intensity": 16, "raman_active": true, "kinetic_energy": "Si 71%, S 20%", "motion": "stretches Si–S"}, {"frequency_cm-1": 369, "symmetry": "A1 (∥ c)", "relative_intensity": 100, "raman_active": true, "kinetic_energy": "S 51%, Si 46%", "motion": "stretches Si–S"}, {"frequency_cm-1": 417, "symmetry": "A1 (∥ c)", "relative_intensity": 0, "raman_active": true, "kinetic_energy": "Si 69%, S 22%", "motion": "stretches Si–S and Si–Se"}, {"frequency_cm-1": 436, "symmetry": "B1 (∥ a)", "relative_intensity": 69, "raman_active": true, "kinetic_energy": "Si 82%, Se 18%", "motion": "stretches Si–Se"}, {"frequency_cm-1": 440, "symmetry": "A2", "relative_intensity": null, "raman_active": true, "kinetic_energy": "Si 83%, Se 17%", "motion": "stretches Si–Se"}, {"frequency_cm-1": 441, "symmetry": "B2 (∥ b)", "relative_intensity": 65, "raman_active": true, "kinetic_energy": "Si 63%, S 36%", "motion": "stretches Si–S"}]}, "structure": {"cell": {"a": 11.426, "b": 6.575, "c": 6.225}, "sites": [["Cu", "8b", 0.1508, 0.1731, 0], ["Si", "4a", 0, 0.3394, 0.4855], ["Se", "8b", 0.1636, 0.1768, 0.3826], ["S", "4a", 0, 0.3485, 0.8521]], "relaxed_in": "r²SCAN", "starting_structure": "a calculated one, made by putting other elements into a structure from the Materials Project or the Crystallography Open Database and relaxing it with the learned potential PET-OMat"}, "ground_state": {"method": "r²SCAN", "program": "dft", "energy_above_hull_meV_per_atom": 32, "magnetic_order": "none"}, "notes_on_the_results": {"notes": ["The Born charges, as means over directions and each element's atoms, are 0.73 for Cu, 2.99 for Si, −1.35 for Se and −1.75 for S. A line's dipole needn't follow from the mean Born charges, since their principal values run from 0.33 to 0.99 for Cu, from −2.10 to −0.96 for Se and from −3.57 to −0.77 for S.", "The remaining notes are on the crystal's structure and ground state.", "Another structure of this formula, one from our own calculations in space group Cc, lies 22 meV per atom below the crystal."]}, "run_times": {"this_property": ["r²SCAN DFPT Γ-point phonons, permittivity and Born charges with their ground state (12 atoms, 96 k-points, 392-point k-mesh for the density and further k-points of its own for the field's response): 94 s on 16 vCPUs (AMD EPYC)."]}}